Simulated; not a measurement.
{"formula": "Ba3SnNb2O9", "space_group": "P-3m1", "property": "effective masses", "method": {"name": "r²SCAN without spin–orbit coupling or phonons, as the bare bands' conductivity masses, averaged over each edge's carriers at 300 K", "program": "The DFT code and BoltzTraP2 26.3.1", "known_error": "In our tests against HSE06 with spin–orbit coupling, r²SCAN's mean masses were 8% off for the electrons of 12 semiconductors and 13% off for the holes of nine, which were mostly too light."}, "notes": ["A carrier's mass is the harmonic mean over directions.", "The distance to the next band is the least at one k-point, among the states within 0.1 eV of the edge.", "Spin–orbit coupling on its heavy atoms can change the masses markedly.", "The remaining notes are on the crystal's structure and ground state.", "The gap in r²SCAN is typically 20 to 30% too narrow, by our tests."], "structure": {"cell": {"a": 5.915, "c": 7.655}, "sites": [["Ba", "1a", 0, 0, 0], ["Ba", "2d", "1/3", "2/3", 0.3035], ["Sn", "1b", 0, 0, 0.5], ["Nb", "2d", "1/3", "2/3", 0.8342], ["O", "3e", 0.5, 0, 0], ["O", "6i", 0.1746, 0.8254, 0.7045]], "relaxed_in": "r²SCAN", "starting_structure": "a calculated one from the Alexandria database"}, "values": {"electron_mass_mₑ": 2.5, "electron_masses_by_direction_mₑ": {"in the ab plane": 2.4, "along c": 2.6}, "electron_density_of_states_mass_mₑ": 3.7, "effective_density_of_conduction_states_at_300_K_per_cm3": 1.8e+20, "conduction_bottom_at": "A", "distance_to_the_next_conduction_band_eV": 0.0, "hole_mass_mₑ": 0.59, "hole_masses_by_direction_mₑ": {"in the ab plane": 0.6, "along c": 0.57}, "hole_density_of_states_mass_mₑ": 0.55, "effective_density_of_valence_states_at_300_K_per_cm3": 1e+19, "valence_top_at": "A", "distance_to_the_next_valence_band_eV": 2.26}, "ground_state": {"method": "r²SCAN", "program": "dft", "energy_above_hull_meV_per_atom": 123, "magnetic_order": "none"}, "run_times": {"this_property": ["r²SCAN single point with band energies (15 atoms, 48 k-points, bands at 38 k-points): 11 s on 4 vCPUs (AMD EPYC).", "r²SCAN single point with band energies, 4 runs (15 atoms, 48 k-points): from 10 s (bands at 219 k-points) to 16 s (bands at 320 k-points) on 16 vCPUs (AMD EPYC), summing to 52 s.", "BoltzTraP2, band interpolation and Boltzmann transport (15 atoms, 4 bands, 487 irreducible k-points): 4 s on 4 vCPUs (AMD EPYC).", "Together these used 15 vCPU-minutes."]}}